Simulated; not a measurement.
{"formula": "BiSBr", "space_group": "Pnma", "property": "relaxed structure and ground state", "method": {"name": "r²SCAN+rVV10", "program": "dft", "spin_orbit_shift_from": {"band gap": "r²SCAN+rVV10+SOC", "formation energy": "r²SCAN+rVV10+SOC"}, "in_general": "The crystal is relaxed with density functional theory in a plane-wave PAW code, using r²SCAN+rVV10, with spin. That is r²SCAN, a meta-GGA functional, with the nonlocal rVV10 term for dispersion forces. DFT starts from a learned potential's guess (PET-MAD or PET-OMat) where that lies near the starting structure, and from the starting structure too where the guess goes far. A few collinear magnetic orders are tried wherever a moment survives, and the relaxation keeps the starting symmetry unless such an order lowers it. All this is at 0 K, for perfectly ordered crystals, without zero-point energy, spin–orbit coupling or a Hubbard U."}, "values": {"volume_Å3_per_atom": 27.35, "density_g_per_cm3": 6.5, "formation_energy_eV_per_atom": -0.655, "cohesive_energy_eV_per_atom": 3.02, "band_gap_eV": 2.27, "least_direct_gap_eV": 2.34, "formation_energy_with_spin_orbit_eV_per_atom": -0.551, "band_gap_with_spin_orbit_eV": 1.67, "magnetic_order": "none"}, "structure": {"cell": {"a": 8.23, "b": 4.06, "c": 9.821}, "sites": [["Bi", "4c", 0.1366, 0.25, 0.132], ["S", "4c", 0.3344, 0.25, 0.4483], ["Br", "4c", 0.0106, 0.25, 0.6742]], "relaxed_in": "r²SCAN+rVV10", "starting_structure": "a calculated one from the Materials Project", "before_relaxation": {"space_group": "Pnma", "cell": {"a": 8.39, "b": 4.085, "c": 10.011}, "sites": [["Bi", "4c", 0.128, 0.25, 0.1326], ["S", "4c", 0.3347, 0.25, 0.4524], ["Br", "4c", 0.0126, 0.25, 0.6789]]}}, "notes_on_the_results": {"notes": ["Relaxed BiSBr: space group Pnma, 12 atoms in the primitive cell, 27.35 Å³ per atom, 6.50 g/cm³", "Neighbours: Bi has 3 S (1 at 2.61 and 2 at 2.73 Å) and 4 Br (2 at 3.03 and 2 at 3.57 Å) [1 more S at 3.51 Å]. S has 3 Bi (1 at 2.61 and 2 at 2.73 Å). Br has 4 Bi (2 at 3.03 and 2 at 3.57 Å, the nearest two 84° apart). The shortest Bi–Bi distance is 3.99 Å.", "The strongest bonds, judged by their lengths, form chains, and the shortest contact between those is S–Br at 3.47 Å.", "Formation energy: −0.655 eV per atom, from rhombohedral Bi (space group R-3m), orthorhombic S₈ (space group Fddd) and solid Br₂ (space group Cmce).", "Magnetism: no moments survive from a start with parallel spins.", "Band gap (r²SCAN+rVV10): 2.27 eV, indirect, from a point near k = (0, 0.19, 0) to a point near k = (0.22, 0, 0.36). The least direct gap is 2.34 eV, at a point near k = (0.25, 0, 0.33). Here k is in the reciprocal axes of the conventional cell.", "Band gap in r²SCAN+rVV10, with spin–orbit coupling: 1.67 eV, against 2.27 eV without it. With it the least direct gap is 1.71 eV.", "In r²SCAN+rVV10 the coupling raises the formation energy by 0.104 eV per atom, to −0.551."]}, "run_times": {"this_calculation": ["r²SCAN+rVV10 single point, 2 runs (12 atoms): 13 s (20 k-points) and 54 s (36 k-points, spin-polarised) on 4 vCPUs (Intel Xeon).", "r²SCAN+rVV10 relaxation, 2 runs (12 atoms): 14 s (126 k-points, 2 steps) and 35 s (36 k-points, 11 steps) on 16 vCPUs (AMD EPYC).", "r²SCAN+rVV10 single point with band energies, 2 runs (12 atoms, 36 k-points): 7 s (bands at 69 k-points) and 12 s (bands at 34 k-points) on 16 vCPUs.", "r²SCAN+rVV10 single point with band energies (12 atoms, 36 k-points, bands at 14 k-points): 19 s on 4 vCPUs (Intel Xeon).", "r²SCAN+rVV10+SOC single point with band energies, 2 runs (12 atoms, 20 k-points): 24 s (bands at 15 k-points) and 4.3 min (with a search for the band edges over many further k-points) on 16 vCPUs (AMD EPYC).", "Together these used 99 vCPU-minutes."]}}